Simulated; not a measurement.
{"formula": "Gd5Au2Sb", "space_group": "I4/mcm", "property": "surface energy and work function", "of": {"face": "(0 0 1)", "termination": "half a plane of Sb, with 2 Gd at 1.47 Å beneath it as cut"}, "method": {"name": "r²SCAN on a slab", "program": "dft", "known_error": "In our r²SCAN tests on four faces of Fe and Ni, work functions were 0.25 to 1.0 eV too low, and Fe's mean surface energy matched measurement; other magnets' are untested."}, "notes": ["The slab was started in the crystal's magnetic order, and no other was tried at the face.", "The surface stress is rough: in our test on one face of a metal, it went from 0.8 to 1.9 N/m with the mesh and the thickness.", "The moments are sizes, for each element's outermost atoms, however deep those lie. Each is within a sphere whose radius is about 0.4 of its atom's shortest bond, so a change in that bond at the face changes the value by that alone.", "The cut leaves half of one plane on each side, and a face that ends in a whole plane can have very different values.", "The cut breaks 19.2 Gd–Gd (3.54 to 3.91 Å) and 16.0 Gd–Sb (3.31 to 3.50 Å) bonds per nm², for the two new faces together.", "The slab is bare and stoichiometric. A learned potential (PET-OMat, with Tb for Gd) chose its cut and starting positions, from which r²SCAN relaxed it. A reconstruction may have been missed, and no other thickness was tried.", "The values leave out spin–orbit coupling.", "The remaining notes are on the crystal's structure and ground state.", "r²SCAN can choose the wrong magnetic order in a metal."], "values": {"surface_energy_J_per_m2": 0.83, "work_function_eV": 3.64, "tensile_surface_stress_averaged_over_directions_N_per_m": 0.1, "outer_atoms_move_out_from_slab_middle_A": {"Sb": -0.28}, "moment_within_spheres_of_topmost_atoms_μB": {"Gd": 7.29}, "their_moment_within_spheres_in_the_crystal_μB": {"Gd": 7.39}}, "structure": {"cell": {"a": 7.901, "c": 13.987}, "sites": [["Gd", "4c", 0, 0, 0], ["Gd", "16l", 0.1624, 0.6624, 0.1447], ["Au", "8h", 0.3691, 0.8691, 0], ["Sb", "4a", 0, 0, 0.25]], "relaxed_in": "r²SCAN", "starting_structure": "a calculated one from the Open Quantum Materials Database", "slab": {"atoms": 32, "thickness_A": 14.0, "surface_cell": {"a": 7.9, "b": 7.9, "gamma": 90.0}}}, "ground_state": {"method": "r²SCAN", "program": "dft", "energy_above_hull_meV_per_atom": 12, "magnetic_order": "ferromagnetic"}, "notes_on_the_results": {"notes": ["Another cut of this face gives 0.85 J/m², as the mean of its two sides."]}, "run_times": {"this_property": ["The learned potential PET-OMat, first guess at the structure, which DFT may not use (16 atoms): 13 s on 4 vCPUs (AMD EPYC).", "The learned potential PET-OMat, screening and relaxations of candidate slabs, 3 runs (at most 96 atoms): from 66 s (1 face) to 3.4 min (13 faces) on 16 vCPUs (AMD EPYC), summing to 6.0 min.", "r²SCAN relaxation in a fixed cell, 6 runs (spin-polarised, cell with vacuum): from 2.2 min (32 atoms, 25 k-points, 5 steps) to 16 min (64 atoms, 15 k-points, 6 steps) on 16 vCPUs (Intel Xeon), summing to 48 min.", "r²SCAN single point, 11 runs (spin-polarised): from 1.7 min to 18 min (both of those: 32 atoms, 49 k-points, cell with vacuum) on 16 vCPUs, summing to 86 min.", "Together these used 37 vCPU-hours.", "These runs were for 6 cuts of its faces together."]}}